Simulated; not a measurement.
{"material": "PtSn₂ on ZnTe(001)", "family": "metallic compounds on III–V and II–VI semiconductors", "design": {"semiconductor": "ZnTe", "face": "(001)", "contact": "PtSn2"}, "name": "PtSn₂ on ZnTe(001)", "semiconductor": "ZnTe", "semiconductor_face": "(001)", "contact": "PtSn2", "contact_structure": "relaxed from COD 1539835", "contact_space_group": "Fm-3m", "spin": "none, so any magnetic order is left out", "terminating_element": null, "segregated_element": null, "method": "Periodic cells of alternating semiconductor and contact, each with two interfaces and its own orientation of the contact, which takes the strain. The learned potential PET-MAD chose each cell's endings and arrangement. Our DFT code then relaxed all but the semiconductor's middle in r²SCAN (PAW, 480 eV). A barrier joins r²SCAN's Fermi level to the bulk's HSE06 band edges through the electrostatic potential in that middle, with spin–orbit coupling in the valence edge. It and the interface energy are means of the cell's two interfaces. The interface energy is against the bulk semiconductor and the strained contact, whose strain energy is the learned potential's, at the chemical potentials given, which are in the middle of any range that is left free, and against the pure element for any added atoms. That with no reservoir has each cell at the potentials that favour it least, of those that the two crystals allow. A relaxation has settled once its forces are under 0.12 eV/Å and the next step promises under 0.03 eV, or once they are under 0.35 eV/Å and two steps have gained under 0.03 eV.", "check_against_measurements": {"summary": "This method failed its comparison with measurements on such contacts. Against 47 published barriers of cleanly laid contacts on III–V crystals, nearly all pure metals and two on an antimony-covered face, it was 0.30 eV off (root mean square), and 0.19 eV too low on average. The difference between two contacts on one crystal was 0.22 eV off, which is worse than the 0.17 eV of predicting none, though the difference between two semiconductors under one metal did beat that. These compounds, the ordered alloys and interface energies are unchecked. So these values are this method's, and aren't known to be a real contact's.", "properties": {}}, "notes": ["every interface is clean and at 0 K; the search lets the outer 3 to 4 Å of each crystal mix, which for a reactive metal can take up most or all of the contact, as that may be only 11 Å thick", "the search is short and can miss the lowest arrangement, and the barriers have no image lowering or band bending", "the k-mesh is shifted to leave out the zone's centre, so states at a band's very edge aren't sampled; a negative barrier means that the Fermi level lies in the band, and its size is rough", "VASP supplied the band edges' small steps from the k-mesh to the true extrema, and the spin–orbit shift", "the comparison with measurements above has no II–VI crystal; in a separate one, electron barriers on ZnS, ZnTe and CdTe were nearly 0.4 eV too low"], "caution": "Some of these results are doubtful; see the notes after them.", "electron_barrier_eV": 1.29, "hole_barrier_eV": 0.67, "hse06_band_gap_eV": 1.96, "interface_energy_J_per_m2": 0.56, "interface_energy_with_no_reservoir_J_per_m2": 1.01, "values_are": "means over the cells", "cells_without_a_result": 0, "barrier_standard_error_eV": 0.12, "barrier_standard_error_is": "from these cells' scatter", "chemical_potentials_against_the_elements_eV": {"Zn": -0.57, "Te": -0.57, "Pt": -0.78, "Sn": -0.39}, "cells": [{"contact_face": "(100)", "contact_strains_percent": [-5.6, -5.6], "area_angstrom2": 37.4, "formula": "Pt10Sn16Te16Zn14", "electron_barrier_eV": 1.17, "hole_barrier_eV": 0.79, "interface_energy_J_per_m2": 0.39, "k_mesh": [4, 4, 1], "largest_force_eV_per_angstrom": 0.029, "relaxation_settled": true, "thickest_mixed_layer_angstrom": 0.0, "contact_atoms": 26, "contact_atoms_over_3.6_angstrom_from_the_semiconductors": 18, "structure_from_the_learned_potential": {"lattice_angstrom": [[4.324, 4.324, 0.0], [-4.324, 4.324, 0.0], [-4.319, -0.012, 38.328]], "species": ["Sn", "Sn", "Sn", "Sn", "Pt", "Pt", "Te", "Te", "Zn", "Zn", "Te", "Te", "Zn", "Zn", "Te", "Te", "Zn", "Zn", "Te", "Te", "Zn", "Zn", "Te", "Te", "Zn", "Zn", "Te", "Te", "Zn", "Zn", "Te", "Te", "Zn", "Zn", "Te", "Te", "Pt", "Pt", "Sn", "Sn", "Sn", "Sn", "Pt", "Pt", "Sn", "Sn", "Sn", "Sn", "Pt", "Pt", "Sn", "Sn", "Sn", "Sn", "Pt", "Pt"], "cartesian_positions_angstrom": [[2.164, 4.334, -13.297], [-2.16, 4.334, -13.297], [0.0, 6.496, -13.214], [0.0, 2.172, -13.214], [2.163, 2.173, -11.652], [2.163, 6.496, -11.653], [-2.161, 4.333, -9.946], [2.163, 4.334, -9.944], [0.002, 4.326, -8.401], [-4.321, 4.326, -8.401], [0.0, 2.165, -6.89], [0.001, 6.488, -6.89], [2.162, 6.486, -5.35], [2.162, 2.162, -5.35], [-2.162, 4.324, -3.822], [2.162, 4.324, -3.822], [4.324, 4.324, -2.293], [0.0, 4.324, -2.293], [0.0, 2.162, -0.764], [0.0, 6.486, -0.764], [2.162, 6.486, 0.764], [2.162, 2.162, 0.764], [-2.162, 4.324, 2.293], [2.162, 4.324, 2.293], [4.324, 4.324, 3.822], [0.0, 4.324, 3.822], [0.0, 2.162, 5.35], [0.0, 6.486, 5.35], [2.162, 6.486, 6.869], [2.162, 2.162, 6.869], [2.157, 4.323, 8.413], [-2.163, 4.323, 8.414], [4.32, 4.323, 9.92], [-0.004, 4.325, 9.922], [0.005, 2.161, 11.466], [0.005, 6.487, 11.467], [-2.154, 2.162, 13.176], [2.169, 2.162, 13.176], [2.168, 4.324, 14.73], [-2.156, 4.324, 14.73], [0.008, 2.161, 14.822], [0.007, 6.485, 14.821], [-4.316, 4.323, 16.488], [0.008, 4.323, 16.488], [0.009, 2.161, 18.218], [0.008, 6.485, 18.218], [-2.154, 4.323, 18.192], [2.17, 4.323, 18.192], [-2.152, 6.484, 19.925], [-2.152, 2.161, 19.925], [2.17, 4.322, 21.629], [-2.154, 4.322, 21.629], [0.01, 6.485, 21.658], [0.01, 2.161, 21.658], [-4.316, 4.321, 23.362], [0.008, 4.321, 23.362]]}, "structure_relaxed_in_r2scan": {"lattice_angstrom": [[4.324, 4.324, 0.0], [-4.324, 4.324, 0.0], [-4.314, -0.01, 38.279]], "species": ["Sn", "Sn", "Sn", "Sn", "Pt", "Pt", "Te", "Te", "Zn", "Zn", "Te", "Te", "Zn", "Zn", "Te", "Te", "Zn", "Zn", "Te", "Te", "Zn", "Zn", "Te", "Te", "Zn", "Zn", "Te", "Te", "Zn", "Zn", "Te", "Te", "Zn", "Zn", "Te", "Te", "Pt", "Pt", "Sn", "Sn", "Sn", "Sn", "Pt", "Pt", "Sn", "Sn", "Sn", "Sn", "Pt", "Pt", "Sn", "Sn", "Sn", "Sn", "Pt", "Pt"], "cartesian_positions_angstrom": [[2.163, 4.332, -13.291], [-2.161, 4.332, -13.291], [0.001, 6.494, -13.16], [0.001, 2.171, -13.16], [2.163, 2.17, -11.637], [2.163, 6.494, -11.637], [-2.161, 4.331, -9.952], [2.163, 4.331, -9.952], [0.001, 4.327, -8.413], [-4.322, 4.327, -8.413], [0.0, 2.165, -6.881], [0.0, 6.489, -6.881], [2.162, 6.486, -5.35], [2.162, 2.162, -5.35], [-2.162, 4.324, -3.822], [2.162, 4.324, -3.822], [4.324, 4.324, -2.293], [0.0, 4.324, -2.293], [0.0, 2.162, -0.764], [0.0, 6.486, -0.764], [2.162, 6.486, 0.764], [2.162, 2.162, 0.764], [-2.162, 4.324, 2.293], [2.162, 4.324, 2.293], [4.324, 4.324, 3.822], [0.0, 4.324, 3.822], [0.0, 2.162, 5.35], [0.0, 6.486, 5.35], [2.162, 6.486, 6.879], [2.162, 2.162, 6.879], [2.164, 4.324, 8.412], [-2.16, 4.324, 8.412], [4.325, 4.324, 9.944], [0.002, 4.324, 9.944], [0.006, 2.162, 11.485], [0.006, 6.486, 11.484], [-2.154, 2.162, 13.17], [2.17, 2.162, 13.17], [2.171, 4.323, 14.694], [-2.153, 4.323, 14.694], [0.008, 2.161, 14.826], [0.008, 6.485, 14.826], [-4.314, 4.323, 16.505], [0.009, 4.323, 16.506], [0.009, 2.161, 18.213], [0.009, 6.485, 18.213], [-2.153, 4.323, 18.176], [2.171, 4.323, 18.176], [-2.152, 6.484, 19.909], [-2.152, 2.16, 19.909], [2.172, 4.322, 21.604], [-2.152, 4.322, 21.604], [0.01, 6.484, 21.642], [0.01, 2.16, 21.642], [-4.313, 4.322, 23.311], [0.01, 4.322, 23.311]]}}, {"contact_face": "(100)", "contact_strains_percent": [-5.6, -5.6], "area_angstrom2": 93.5, "formula": "Pt18Sn38Te45Zn40", "electron_barrier_eV": 1.41, "hole_barrier_eV": 0.55, "interface_energy_J_per_m2": 0.73, "k_mesh": [4, 4, 1], "largest_force_eV_per_angstrom": 0.037, "relaxation_settled": true, "thickest_mixed_layer_angstrom": 0.0, "contact_atoms": 56, "contact_atoms_over_3.6_angstrom_from_the_semiconductors": 41, "structure_from_the_learned_potential": {"lattice_angstrom": [[4.324, 8.647, 0.0], [-8.647, 4.324, 0.0], [4.445, 0.586, 40.306]], "species": ["Sn", "Sn", "Sn", "Sn", "Sn", "Sn", "Sn", "Sn", "Sn", "Pt", "Pt", "Pt", "Sn", "Te", "Te", "Te", "Te", "Te", "Zn", "Zn", "Zn", "Zn", "Zn", "Te", "Te", "Te", "Te", "Te", "Zn", "Zn", "Zn", "Zn", "Zn", "Te", "Te", "Te", "Te", "Te", "Zn", "Zn", "Zn", "Zn", "Zn", "Te", "Te", "Te", "Te", "Te", "Zn", "Zn", "Zn", "Zn", "Zn", "Te", "Te", "Te", "Te", "Te", "Zn", "Zn", "Zn", "Zn", "Zn", "Te", "Te", "Te", "Te", "Te", "Zn", "Zn", "Zn", "Zn", "Zn", "Te", "Te", "Te", "Te", "Te", "Zn", "Zn", "Zn", "Zn", "Zn", "Te", "Te", "Te", "Te", "Te", "Zn", "Zn", "Zn", "Zn", "Zn", "Te", "Te", "Te", "Te", "Te", "Sn", "Sn", "Sn", "Sn", "Sn", "Sn", "Sn", "Sn", "Pt", "Pt", "Pt", "Pt", "Pt", "Sn", "Sn", "Sn", "Sn", "Sn", "Sn", "Sn", "Sn", "Sn", "Sn", "Pt", "Pt", "Pt", "Pt", "Pt", "Sn", "Sn", "Sn", "Sn", "Sn", "Sn", "Sn", "Sn", "Sn", "Sn", "Pt", "Pt", "Pt", "Pt", "Pt"], "cartesian_positions_angstrom": [[0.12, 7.233, -16.516], [-0.648, 1.265, -16.506], [-3.58, 1.738, -16.402], [3.128, 6.701, -16.245], [-6.098, 7.94, -16.326], [-6.113, 4.924, -16.275], [-2.457, 10.565, -16.161], [-2.968, 7.42, -16.082], [-1.136, 4.16, -15.81], [1.113, 5.335, -14.959], [-3.85, 12.568, -14.782], [-0.87, 8.922, -14.746], [-3.819, 4.595, -14.492], [0.121, 1.866, -13.182], [-0.06, 6.84, -13.067], [-4.308, 10.653, -12.942], [-0.111, 10.794, -12.924], [-4.339, 6.814, -12.84], [-2.037, 2.001, -11.62], [2.162, 6.628, -11.517], [-6.549, 6.436, -11.448], [-2.178, 6.475, -11.412], [-2.268, 10.854, -11.333], [-2.12, 4.228, -10.051], [2.106, 4.375, -10.025], [2.163, 8.674, -9.875], [-2.139, 8.645, -9.881], [-6.473, 4.349, -9.85], [-4.378, 8.648, -8.448], [-0.007, 4.32, -8.441], [-4.25, 4.318, -8.429], [-8.644, 4.33, -8.354], [0.004, 8.659, -8.35], [0.009, 10.83, -6.861], [-4.318, 6.488, -6.901], [-4.331, 10.791, -6.876], [0.0, 2.185, -6.868], [-0.003, 6.467, -6.878], [2.162, 6.486, -5.35], [-2.162, 2.162, -5.35], [-2.162, 6.486, -5.35], [-2.162, 10.809, -5.35], [-6.486, 6.486, -5.35], [2.162, 8.647, -3.822], [-2.162, 4.324, -3.822], [-2.162, 8.647, -3.822], [-6.486, 4.324, -3.822], [-6.486, 8.647, -3.822], [-4.324, 8.647, -2.293], [0.0, 0.0, -2.293], [0.0, 4.324, -2.293], [0.0, 8.647, -2.293], [-4.324, 4.324, -2.293], [-4.324, 10.809, -0.764], [0.0, 2.162, -0.764], [0.0, 6.486, -0.764], [0.0, 10.809, -0.764], [-4.324, 6.486, -0.764], [-2.162, 6.486, 0.764], [-2.162, 10.809, 0.764], [-6.486, 6.486, 0.764], [2.162, 6.486, 0.764], [-2.162, 2.162, 0.764], [-2.162, 8.647, 2.293], [-6.486, 4.324, 2.293], [-6.486, 8.647, 2.293], [2.162, 8.647, 2.293], [-2.162, 4.324, 2.293], [0.0, 4.324, 3.822], [0.0, 8.647, 3.822], [-4.324, 4.324, 3.822], [-4.324, 8.647, 3.822], [-8.647, 4.324, 3.822], [0.0, 6.486, 5.35], [0.0, 10.809, 5.35], [-4.324, 6.486, 5.35], [-4.324, 10.809, 5.35], [0.0, 2.162, 5.35], [-6.487, 6.512, 6.878], [2.16, 6.5, 6.88], [-2.166, 2.16, 6.883], [-2.161, 6.487, 6.875], [-2.156, 10.771, 6.867], [-6.502, 4.304, 8.325], [-2.148, 4.335, 8.405], [2.144, 4.356, 8.431], [2.1, 8.65, 8.436], [-2.165, 8.62, 8.449], [-4.383, 4.264, 9.862], [0.006, 0.018, 9.873], [-4.333, 8.668, 9.985], [-0.043, 4.366, 9.993], [-0.048, 8.525, 10.043], [0.523, 2.151, 11.285], [-4.056, 6.416, 11.361], [-4.14, 2.155, 11.37], [-4.7, 10.889, 11.37], [-0.054, 6.377, 11.785], [-2.144, 5.155, 13.87], [1.854, 8.358, 13.924], [-1.757, 8.726, 13.925], [1.574, 4.773, 13.935], [-5.326, 6.694, 13.922], [-0.16, 1.553, 13.96], [-4.49, 3.251, 13.996], [-3.556, 11.056, 13.99], [-6.641, 4.612, 15.188], [-0.426, 3.779, 15.468], [-3.148, 7.065, 15.517], [2.886, 6.434, 15.547], [0.179, 9.726, 15.544], [1.212, 5.076, 17.248], [1.571, 8.097, 17.228], [-1.472, 8.427, 17.23], [-5.396, 2.856, 17.142], [-4.006, 12.006, 17.157], [0.787, 2.02, 17.152], [-2.285, 2.437, 16.995], [-1.803, 5.423, 17.198], [-4.922, 5.846, 17.145], [-4.449, 8.911, 17.091], [-1.001, 0.763, 18.862], [-3.61, 4.095, 18.814], [-6.152, 7.674, 18.928], [-0.072, 6.762, 18.969], [-2.77, 10.196, 18.906], [1.602, 8.089, 20.711], [-2.363, 2.399, 20.555], [-5.338, 2.869, 20.597], [-4.85, 5.891, 20.496], [0.709, 2.051, 20.568], [1.169, 5.034, 20.795], [-1.841, 5.39, 20.474], [-1.379, 8.528, 20.606], [-4.45, 8.939, 20.724], [-4.052, 11.969, 20.538], [-0.721, 3.688, 22.23], [-3.023, 7.105, 22.12], [2.891, 6.379, 22.35], [0.275, 9.852, 22.404], [-6.588, 4.667, 22.198]]}, "structure_relaxed_in_r2scan": {"lattice_angstrom": [[4.324, 8.647, 0.0], [-8.647, 4.324, 0.0], [4.446, 0.555, 40.33]], "species": ["Sn", "Sn", "Sn", "Sn", "Sn", "Sn", "Sn", "Sn", "Sn", "Pt", "Pt", "Pt", "Sn", "Te", "Te", "Te", "Te", "Te", "Zn", "Zn", "Zn", "Zn", "Zn", "Te", "Te", "Te", "Te", "Te", "Zn", "Zn", "Zn", "Zn", "Zn", "Te", "Te", "Te", "Te", "Te", "Zn", "Zn", "Zn", "Zn", "Zn", "Te", "Te", "Te", "Te", "Te", "Zn", "Zn", "Zn", "Zn", "Zn", "Te", "Te", "Te", "Te", "Te", "Zn", "Zn", "Zn", "Zn", "Zn", "Te", "Te", "Te", "Te", "Te", "Zn", "Zn", "Zn", "Zn", "Zn", "Te", "Te", "Te", "Te", "Te", "Zn", "Zn", "Zn", "Zn", "Zn", "Te", "Te", "Te", "Te", "Te", "Zn", "Zn", "Zn", "Zn", "Zn", "Te", "Te", "Te", "Te", "Te", "Sn", "Sn", "Sn", "Sn", "Sn", "Sn", "Sn", "Sn", "Pt", "Pt", "Pt", "Pt", "Pt", "Sn", "Sn", "Sn", "Sn", "Sn", "Sn", "Sn", "Sn", "Sn", "Sn", "Pt", "Pt", "Pt", "Pt", "Pt", "Sn", "Sn", "Sn", "Sn", "Sn", "Sn", "Sn", "Sn", "Sn", "Sn", "Pt", "Pt", "Pt", "Pt", "Pt"], "cartesian_positions_angstrom": [[0.118, 7.257, -16.543], [-0.656, 1.293, -16.48], [-3.576, 1.737, -16.426], [3.148, 6.731, -16.301], [-6.091, 7.985, -16.35], [-6.118, 4.93, -16.306], [-2.443, 10.57, -16.197], [-2.952, 7.424, -16.09], [-1.116, 4.223, -15.82], [1.142, 5.404, -14.957], [-3.827, 12.562, -14.778], [-0.856, 8.942, -14.762], [-3.84, 4.591, -14.456], [0.089, 1.82, -13.157], [-0.06, 6.847, -13.057], [-4.305, 10.606, -12.98], [-0.109, 10.812, -12.915], [-4.353, 6.787, -12.8], [-2.048, 1.985, -11.605], [2.186, 6.619, -11.532], [-6.57, 6.404, -11.434], [-2.176, 6.473, -11.4], [-2.286, 10.847, -11.343], [-2.12, 4.225, -10.042], [2.1, 4.362, -10.028], [2.163, 8.653, -9.869], [-2.14, 8.642, -9.874], [-6.486, 4.328, -9.836], [-4.385, 8.638, -8.454], [-0.006, 4.323, -8.442], [-4.251, 4.313, -8.432], [-8.652, 4.325, -8.343], [0.004, 8.653, -8.348], [0.009, 10.826, -6.863], [-4.32, 6.482, -6.902], [-4.333, 10.782, -6.876], [-0.0, 2.185, -6.868], [-0.004, 6.466, -6.875], [2.162, 6.486, -5.35], [-2.162, 2.162, -5.35], [-2.162, 6.486, -5.35], [-2.162, 10.809, -5.35], [-6.486, 6.486, -5.35], [2.162, 8.647, -3.822], [-2.162, 4.324, -3.822], [-2.162, 8.647, -3.822], [-6.486, 4.324, -3.822], [-6.486, 8.647, -3.822], [-4.324, 8.647, -2.293], [0.0, 0.0, -2.293], [0.0, 4.324, -2.293], [0.0, 8.647, -2.293], [-4.324, 4.324, -2.293], [-4.324, 10.809, -0.764], [0.0, 2.162, -0.764], [0.0, 6.486, -0.764], [0.0, 10.809, -0.764], [-4.324, 6.486, -0.764], [-2.162, 6.486, 0.764], [-2.162, 10.809, 0.764], [-6.486, 6.486, 0.764], [2.162, 6.486, 0.764], [-2.162, 2.162, 0.764], [-2.162, 8.647, 2.293], [-6.486, 4.324, 2.293], [-6.486, 8.647, 2.293], [2.162, 8.647, 2.293], [-2.162, 4.324, 2.293], [0.0, 4.324, 3.822], [0.0, 8.647, 3.822], [-4.324, 4.324, 3.822], [-4.324, 8.647, 3.822], [-8.647, 4.324, 3.822], [0.0, 6.486, 5.35], [0.0, 10.809, 5.35], [-4.324, 6.486, 5.35], [-4.324, 10.809, 5.35], [0.0, 2.162, 5.35], [-6.489, 6.526, 6.88], [2.161, 6.507, 6.877], [-2.164, 2.172, 6.888], [-2.159, 6.49, 6.873], [-2.153, 10.779, 6.865], [-6.502, 4.314, 8.32], [-2.149, 4.349, 8.409], [2.127, 4.373, 8.429], [2.1, 8.657, 8.426], [-2.168, 8.629, 8.435], [-4.388, 4.296, 9.858], [0.004, 0.03, 9.857], [-4.344, 8.672, 9.957], [-0.053, 4.411, 10.023], [-0.056, 8.552, 10.029], [0.522, 2.169, 11.277], [-4.039, 6.444, 11.351], [-4.129, 2.18, 11.359], [-4.691, 10.901, 11.354], [-0.068, 6.444, 11.881], [-2.14, 5.116, 13.898], [1.873, 8.337, 13.934], [-1.792, 8.708, 13.978], [1.587, 4.759, 13.946], [-5.323, 6.659, 13.892], [-0.118, 1.576, 13.946], [-4.519, 3.232, 13.971], [-3.552, 11.097, 13.948], [-6.649, 4.608, 15.188], [-0.405, 3.769, 15.491], [-3.168, 7.03, 15.523], [2.922, 6.418, 15.538], [0.178, 9.696, 15.528], [1.237, 5.063, 17.261], [1.579, 8.076, 17.225], [-1.478, 8.405, 17.232], [-5.378, 2.844, 17.134], [-4.0, 11.997, 17.165], [0.795, 2.009, 17.17], [-2.284, 2.417, 16.995], [-1.798, 5.398, 17.196], [-4.925, 5.828, 17.154], [-4.439, 8.896, 17.098], [-1.018, 0.75, 18.876], [-3.6, 4.08, 18.826], [-6.135, 7.663, 18.959], [-0.081, 6.758, 18.978], [-2.746, 10.183, 18.905], [1.607, 8.079, 20.716], [-2.353, 2.398, 20.576], [-5.327, 2.86, 20.605], [-4.832, 5.875, 20.521], [0.707, 2.047, 20.563], [1.175, 5.03, 20.796], [-1.851, 5.397, 20.5], [-1.375, 8.524, 20.627], [-4.442, 8.942, 20.72], [-4.042, 11.957, 20.526], [-0.688, 3.693, 22.23], [-3.042, 7.123, 22.15], [2.905, 6.374, 22.333], [0.284, 9.828, 22.402], [-6.598, 4.66, 22.186]]}}], "notes_on_the_results": {"notes": ["in cells 1 and 2 the two interfaces together are rich in the semiconductor's anions, as the search could choose among a face's endings and add atoms; a real contact with fewer to draw on could have another barrier", "the search could add or remove atoms at the chemical potentials given, as if from a reservoir, and the interface energy includes what that gained; had the two crystals been their only source, with pure elements left over, the same cells would give 1.01 J/m², or less if those elements reacted in turn", "the calculated gap is 0.2 to 0.4 eV narrower than the measured one"]}, "run_times": ["structure search with the learned potential PET-MAD, 3 runs (56 to 145 atoms): 385 to 830 s each on 16 vCPUs (AMD EPYC).", "r²SCAN relaxation in our DFT code, 2 runs (56 to 141 atoms): 42 to 252 s each on 16 vCPUs (AMD EPYC).", "r²SCAN single point in our DFT code (56 atoms): 113 s on 16 vCPUs (AMD EPYC).", "r²SCAN single point in our DFT code (141 atoms): 294 s on 60 vCPUs (AMD EPYC)."]}